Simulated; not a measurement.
{"formula": "C10H18O4Pb", "space_group": "P-1", "property": "refractive index and optical absorption", "method": {"name": "r²SCAN with spin–orbit coupling, by independent particles, with the shift that would give HSE06's gap without the coupling, and without excitons, local fields or phonons", "program": "dft", "known_error": "In our tests it missed 15 measured gaps of compounds of Tl, Pb or Bi by 0.4 eV on average, mostly too low, and eight refractive indices were 4% too high."}, "notes": ["Each transition is smeared by 0.1 eV, which limits how well an onset is placed.", "Local fields would lower the index and the absorption most for light polarised perpendicular to its layers. In our tests on four layered semiconductors, that index less the one within the layers was 0.2 to 0.6 too high, so a large birefringence may be half the real one, and a small one many times too small or of the wrong sign.", "The remaining notes are on the crystal's structure and ground state.", "The gap in r²SCAN+rVV10 is typically 20 to 30% too narrow, by our tests.", "With spin–orbit coupling a gap in r²SCAN+rVV10 is usually too narrow, so it needn't be nearer the real one than the gap without."], "structure": {"cell": {"a": 4.59, "b": 7.12, "c": 17.781, "alpha": 91.51, "beta": 95.51, "gamma": 90.38}, "sites": [["Pb", "2i", 0.2229, 0.2568, 0.0411], ["H", "2i", 0.0365, 0.7001, 0.4895], ["H", "2i", 0.0747, 0.1305, 0.3128], ["H", "2i", 0.1436, 0.13, 0.458], ["H", "2i", 0.1422, 0.8556, 0.2275], ["H", "2i", 0.2017, 0.3621, 0.3155], ["H", "2i", 0.2127, 0.5406, 0.6092], ["H", "2i", 0.1772, 0.863, 0.3721], ["H", "2i", 0.2631, 0.3662, 0.4616], ["H", "2i", 0.2683, 0.5365, 0.7553], ["H", "2i", 0.2633, 0.6212, 0.2295], ["H", "2i", 0.2662, 0.2658, 0.6966], ["H", "2i", 0.3354, 0.7743, 0.6114], ["H", "2i", 0.3214, 0.6346, 0.3769], ["H", "2i", 0.3278, 0.3011, 0.8445], ["H", "2i", 0.4102, 0.7617, 0.7552], ["H", "2i", 0.3996, 0.0363, 0.6993], ["H", "2i", 0.4185, 0.0584, 0.8413], ["H", "2i", 0.4818, 0.1757, 0.5761], ["C", "2i", 0.0024, 0.2766, 0.3155], ["C", "2i", 0.0687, 0.2755, 0.4587], ["C", "2i", 0.0786, 0.7268, 0.8281], ["C", "2i", 0.1381, 0.6866, 0.6114], ["C", "2i", 0.2034, 0.6842, 0.7544], ["C", "2i", 0.2829, 0.7668, 0.0883], ["C", "2i", 0.3378, 0.7678, 0.2295], ["C", "2i", 0.3797, 0.7829, 0.3727], ["C", "2i", 0.4679, 0.1838, 0.6982], ["C", "2i", 0.4925, 0.7989, 0.1582], ["O", "2i", 0.1741, 0.6056, 0.0742], ["O", "2i", 0.1779, 0.2098, 0.1728], ["O", "2i", 0.215, 0.9027, 0.0452], ["O", "2i", 0.2282, 0.6958, 0.8904]], "relaxed_in": "r²SCAN+rVV10", "starting_structure": "a measured one from the Crystallography Open Database"}, "values": {"refractive_index_at_long_wavelengths": 1.66, "electronic_permittivity": 2.77, "refractive_index_at_589_nm": 1.69, "refractive_index_at_589_nm_by_polarisation": {"at 35° from a": 1.67, "at 40° from b": 1.67, "at 40° from c": 1.71}, "birefringence_at_long_wavelengths": 0.04, "birefringence_at_589_nm": 0.043, "abbe_number": 42, "onset_of_direct_absorption_at_1_per_μm_eV": 5.37, "onset_above_band_gap_eV": 0.07, "onset_of_direct_absorption_at_10_per_μm_eV": 5.52, "direct_absorption_at_589_nm_per_μm": 0, "efficiency_of_an_ideal_solar_cell_0.5_μm_thick_by_direct_absorption_percent": 0.0}, "ground_state": {"method": "r²SCAN+rVV10", "program": "dft", "energy_above_hull_meV_per_atom": 60, "magnetic_order": "none"}, "notes_on_the_results": {"notes": ["Every transition is moved up by 0.95 eV, which without the coupling would make the least direct gap 5.74 eV, as in HSE06. The coupling narrows r²SCAN's least direct gap by 0.37 eV, to 4.41 eV, which the shift makes 5.37 eV. It narrows r²SCAN's band gap by 0.27 eV, and the same change turns the 5.56 eV in HSE06 into 5.30 eV.", "The polarisations' onsets lie close together: their spread, from where one reaches 1 per μm to where all do, is 0.01 eV.", "Up to 12 eV, the mean ε₂, smoothed, has peaks of 1.3 at 5.7 eV, 1.5 at 6.5 eV and 1.8 at 8.3 eV.", "Without the coupling, by the same functional and shift, absorption would reach 1 per μm at 5.74 eV, which is 0.18 eV above its band gap of 5.56 eV; the spread between polarisations would be 0.18 eV; the index at 589 nm would be 1.68; the Abbe number would be 46.2; a film's efficiency would be 0.0%.", "The remaining notes are on the crystal's structure and ground state.", "Its volume ends 5% smaller than in the measured structure from which it began. The calculation leaves out thermal and zero-point expansion."]}, "run_times": {"this_property": ["r²SCAN single point, 2 runs (66 atoms): 10 s (16 k-points) and 28 s (80 k-points) on 16 vCPUs (AMD EPYC).", "r²SCAN single point with band energies, 2 runs (66 atoms, 16 k-points): 23 s (bands at 45 k-points) and 29 s (bands at 67 k-points) on 16 vCPUs (AMD EPYC).", "HSE06 single point with band energies (66 atoms, 12 k-points, bands at 7 k-points): 48 s on 16 vCPUs (AMD EPYC).", "r²SCAN+SOC single point with band energies (66 atoms, 16 k-points, with a search for the band edges over many further k-points): 31 s on 16 vCPUs (AMD EPYC).", "r²SCAN+SOC single point with independent-particle optics (66 atoms, 24 k-points, 192-point k-mesh for the optics, 296 empty bands): 55 min on 32 vCPUs (AMD EPYC).", "r²SCAN single point with independent-particle optics, 2 runs (66 atoms, 148 empty bands): 3.5 min (24 k-points, 192-point k-mesh for the optics) and 12 min (30 k-points) on 16 vCPUs (AMD EPYC).", "Together these used 34 vCPU-hours."]}}